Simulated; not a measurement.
{"formula": "CaMnP2O7", "space_group": "P-1", "property": "band gap and magnetic moments under pressure", "method": {"name": "r²SCAN+U (U = 1.7 eV on Mn), from cells of slightly less and more volume with the shape and atoms relaxed, at 0 K", "program": "dft", "known_error": "In our tests of r²SCAN on nine mostly stiff crystals without moments, the gap's dE/d ln V was on average 1.0 eV from the measured one and its dE/dP 7 meV per GPa, though a soft crystal's error per GPa can be many times that, and those tests say nothing of a magnet's slopes."}, "notes": ["The remaining notes are on the crystal's structure and ground state.", "In our tests on oxides of divalent Mn or Ni, the gap in r²SCAN with a U was mostly too narrow, by up to 1.8 eV.", "r²SCAN+U can choose the wrong magnetic order, or give one to a crystal that really has none."], "caution": "Some of these results are doubtful; see the notes after them.", "values": {"gap_slope_with_pressure_meV_per_GPa": null, "gap_slope_with_log_volume_eV": null, "least_direct_gap_slope_with_log_volume_eV": null, "log_moment_slope_with_log_volume": 0.01, "hydrostatic_bulk_modulus_GPa": 63.0}, "structure": {"cell": {"a": 6.633, "b": 6.605, "c": 6.549, "alpha": 83.14, "beta": 87.26, "gamma": 66.01}, "sites": [["Ca", "2i", 0.1869, 0.264, 0.371], ["Mn", "2i", 0.2329, 0.8952, 0.8499], ["P", "2i", 0.26, 0.7645, 0.3545], ["P", "2i", 0.3181, 0.3642, 0.8678], ["O", "2i", 0.1388, 0.945, 0.1788], ["O", "2i", 0.1427, 0.6184, 0.4337], ["O", "2i", 0.1439, 0.6007, 0.8678], ["O", "2i", 0.2583, 0.2099, 0.7543], ["O", "2i", 0.3109, 0.8816, 0.5201], ["O", "2i", 0.4141, 0.2575, 0.081], ["O", "2i", 0.4836, 0.5983, 0.263]], "relaxed_in": "r²SCAN+U (U = 1.7 eV on Mn)", "starting_structure": "a calculated one from the Materials Project"}, "ground_state": {"method": "r²SCAN+U", "program": "dft", "energy_above_hull_meV_per_atom": 0, "band_gap_eV": 4.76, "magnetic_order": "antiferromagnetic"}, "notes_on_the_results": {"notes": ["With 2% less and more volume (steps of 0.02 in ln V), and the shape and atoms relaxed, in the same magnetic order, the pressure changes by +1.30 and −1.22 GPa, which is a bulk modulus of 63.0 GPa. Each 1% of volume changes a by 0.77%, b by 0.21% and c by 0.11%, and the angles too.", "The r²SCAN+U gap changes by −8 meV when squeezed and by −22 meV when stretched. Those make no single slope. The squeezed side alone gives a dE/d ln V of 0.38 eV and the stretched side −1.08, and neither counts as a result.", "The least direct gap changes by +1 meV when squeezed and by −25 meV when stretched. Those make no single slope. The squeezed side alone gives a dE/d ln V of −0.07 eV and the stretched side −1.23, and neither counts as a result.", "The integral of the spin density's size, which is 0.45 μB per atom, changes by −0.01% when squeezed and by +0.01% when stretched, so d ln m/d ln V is 0.01.", "The remaining notes are on the crystal's structure and ground state.", "The crystal's relaxation moved far from the starting structure."]}, "run_times": {"this_property": ["r²SCAN+U relaxation in a fixed cell, 11 runs (44 atoms, 90 k-points, spin-polarised): from 86 s (4 steps) to 2.7 min (7 steps) on 16 vCPUs (AMD EPYC), summing to 23 min.", "r²SCAN+U single point with band energies, 3 runs (44 atoms, 90 k-points, spin-polarised): from 1.7 min to 2.8 min (both of those: bands at 81 k-points) on 16 vCPUs, summing to 6.2 min.", "Together these used 7.8 vCPU-hours."]}}